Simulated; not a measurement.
{"formula": "MoNi6Pd", "space_group": "P4/mmm", "property": "altermagnetism and spin splitting", "method": {"name": "r²SCAN", "program": "dft", "known_error": "Its classing of a given order agreed with a second analysis for all 137 antiferromagnets in our tests, so it is as sure as the calculated order and structure."}, "notes": ["The remaining notes are on the crystal's structure and ground state.", "r²SCAN can give a metal moments that are too large, or that the real one lacks, and can choose the wrong order."], "values": {"is_altermagnet": false, "largest_spin_moment_within_a_sphere_μB": 0.66}, "structure": {"cell": {"a": 3.596, "c": 7.188}, "sites": [["Mo", "1a", 0, 0, 0], ["Ni", "1c", 0.5, 0.5, 0], ["Ni", "1d", 0.5, 0.5, 0.5], ["Ni", "4i", 0, 0.5, 0.241], ["Pd", "1b", 0, 0, 0.5]], "relaxed_in": "r²SCAN", "starting_structure": "a calculated one from the Alexandria database"}, "ground_state": {"method": "r²SCAN", "program": "dft", "energy_above_hull_meV_per_atom": 52, "magnetic_order": "antiferromagnetic"}, "notes_on_the_results": {"notes": ["In the calculated order, spins are opposed in half of the Ni2–Ni2 pairs at 3.60 Å and in all at 5.09 Å. An element's sites are numbered as they come in the structure. The real crystal's pattern can be another.", "It isn't an altermagnet, since a translation takes one spin's atoms to the other's, which makes the two spins' bands the same at every k-point. None of the orders that were searched is one."]}}